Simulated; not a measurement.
{"formula": "ZrVNi", "space_group": "Amm2", "property": "electric field gradients and quadrupole couplings", "method": {"name": "r²SCAN", "program": "our DFT code", "known_error": "In our tests on 74 crystals, none a known magnet or with a U, 83 quadrupole couplings lay typically 10% from the measured ones, but small ones can be far off, and in four salts with nearly degenerate d orbitals Fe's Mössbauer splittings were mostly 1.6 to 3 times too large."}, "notes": ["The gradients are for atoms at rest. Vzz is the tensor's principal value of largest size. A coupling is the size of eQVzz/h, for the isotope's tabulated quadrupole moment Q (Stone, IAEA, INDC(NDS)-0833, 2021). A site's number counts its element's sites in the structure's order.", "The gradients are those of the magnetic state, whose order, uneven filling of the orbitals or slight distortion can give a site a gradient or an asymmetry that the structure's symmetry forbids. Where it makes a site's atoms differ, the largest is given. An NQR line leaves out the hyperfine field of that order, which would split it.", "The remaining notes are on the crystal's structure and ground state.", "r²SCAN can give a metal moments that are too large, or that the real one lacks, and can choose the wrong order."], "caution": "Some of these results are doubtful; see the notes after them.", "values": {"sites": {"Zr1": {"Vzz_1e21_V_per_m2": -3.91, "asymmetry": 0.33, "isotope": "91Zr", "quadrupole_coupling_size_MHz": 16.6, "highest_NQR_line_MHz": 4.89}, "Zr2": {"Vzz_1e21_V_per_m2": -2.23, "asymmetry": 0.9, "isotope": "91Zr", "quadrupole_coupling_size_MHz": 9.51, "highest_NQR_line_MHz": 2.55}, "V1": {"Vzz_1e21_V_per_m2": -2.64, "asymmetry": 0.28, "Vzz_axis": "along a", "isotope": "51V", "quadrupole_coupling_size_MHz": 3.31, "highest_NQR_line_MHz": 0.704}, "V2": {"Vzz_1e21_V_per_m2": -2.31, "asymmetry": 0.42, "Vzz_axis": "along c", "isotope": "51V", "quadrupole_coupling_size_MHz": 2.9, "highest_NQR_line_MHz": 0.611}, "V3": {"Vzz_1e21_V_per_m2": -1.81, "asymmetry": 0.52, "Vzz_axis": "along a", "isotope": "51V", "quadrupole_coupling_size_MHz": 2.28, "highest_NQR_line_MHz": 0.475}, "Ni1": {"Vzz_1e21_V_per_m2": -1.91, "asymmetry": 0.85, "isotope": "61Ni", "quadrupole_coupling_size_MHz": 7.47, "highest_NQR_line_MHz": 4.17}, "Ni2": {"Vzz_1e21_V_per_m2": 2.14, "asymmetry": 0.29, "isotope": "61Ni", "quadrupole_coupling_size_MHz": 8.39, "highest_NQR_line_MHz": 4.25}}}, "structure": {"cell": {"a": 8.303, "b": 5.075, "c": 8.686}, "sites": [["Zr", "4c", 0.1991, 0, 0], ["Zr", "4c", 0.3181, 0, 0.3331], ["V", "2a", 0, 0, 0.4865], ["V", "2b", 0.5, 0, 0.8058], ["V", "4d", 0, 0.2485, 0.2467], ["Ni", "4c", 0.2538, 0, 0.6616], ["Ni", "4e", 0.5, 0.2473, 0.0616]], "relaxed_in": "r²SCAN", "starting_structure": "a calculated one from the Alexandria database"}, "ground_state": {"method": "r²SCAN", "program": "our DFT code", "energy_above_hull_meV_per_atom": 77, "magnetic_order": "ferrimagnetic"}, "notes_on_the_results": {"notes": ["By Löwdin's projections, V1's d orbitals hold 4.01 electrons, and dxy + dx²−y² − (dxz + dyz)/2 − dz² is +0.15, with z along the axis of Vzz; V2's d orbitals hold 3.99 electrons, and dxy + dx²−y² − (dxz + dyz)/2 − dz² is +0.06, with z along the axis of Vzz; V3's d orbitals hold 4.01 electrons, and dxy + dx²−y² − (dxz + dyz)/2 − dz² is +0.17, with z along the axis of Vzz. These counts move charge from anions to cations, so they compare only between sites with like neighbours, and to about 0.03 electron. A positive imbalance makes Vzz more positive, but uneven p orbitals, which aren't counted, often outweigh it.", "The gradient at Ni1 and Ni2 is less sure than the known error says. In our repeats of gradients over 0.3 × 10²¹ V/m² that passed our other checks, our DFT code's and VASP's sizes differed by over a quarter at 17 of 48 sites of Ni and 12 of 44 of Ir, against 4% of all others.", "At Zr1, Zr2, Ni1 and Ni2, a coarser mesh of k-points may change the gradient by up to a quarter, or by 0.04 × 10²¹ V/m² where it is small.", "Where the asymmetry is near 1, Vzz's sign and axis say little."]}, "run_times": {"this_property": ["Our DFT code, r²SCAN single point with electric field gradients, 2 runs (12 atoms, spin-polarised): 81 s (500 k-points) and 4.2 min (1,024 k-points) on 16 vCPUs.", "Our DFT code, r²SCAN single point (12 atoms, 480 k-points, spin-polarised): 1.8 min on 16 vCPUs (AMD EPYC).", "Together these used 2.0 vCPU-hours."]}}